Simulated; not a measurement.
{"formula": "BiFeO3", "space_group": "R3c", "property": "surface energy and band edges", "of": {"face": "(1 1 -2 0)", "termination": "O, with O at 0.37 Å and O at 1.29 Å beneath it as cut"}, "method": {"name": "r²SCAN+U (U = 2.5 eV on Fe) on a slab", "program": "dft"}, "notes": ["The cut isn't flat, but goes round some atoms.", "The cut breaks 17.8 Bi–O (2.28 to 2.51 Å) and 8.9 Fe–O (2.11 Å) bonds per nm², for the two new faces together.", "With a U, the d or f electrons at a face may have several states, and no other was sought.", "The slab is bare and stoichiometric. A learned potential (PET-OMat) chose its cut and starting positions, from which r²SCAN+U relaxed it.", "The values leave out spin–orbit coupling.", "The remaining notes are on the crystal's structure and ground state.", "In our tests on oxides, the gap in r²SCAN with a U missed measured ones by 0.5 eV on average, and was about as often too wide as too narrow.", "r²SCAN+U can choose the wrong magnetic order, or give one to a crystal that really has none."], "caution": "Some of these results are doubtful; see the notes after them.", "values": {"surface_energy_J_per_m2": null, "ionisation_energy_eV": null, "electron_affinity_eV": null}, "structure": {"cell": {"a": 5.586, "c": 13.906}, "sites": [["Bi", "6a", 0, 0, 0], ["Fe", "6a", 0, 0, 0.2207], ["O", "18b", 0.1094, 0.352, 0.2854]], "relaxed_in": "r²SCAN+U (U = 2.5 eV on Fe)", "starting_structure": "a measured one from the Crystallography Open Database", "slab": {"atoms": 80, "thickness_A": 11.2, "surface_cell": {"a": 9.68, "b": 9.82, "gamma": 109.2}}}, "ground_state": {"method": "r²SCAN+U", "program": "dft", "energy_above_hull_meV_per_atom": 4, "magnetic_order": "antiferromagnetic"}, "notes_on_the_results": {"notes": ["More than 3.5 Å below the face, neighbouring atoms move 0.9 Å against each other as the slab relaxes, so it may no longer be a piece of this crystal. So its figures are unreliable, and none is given as a value."], "on_the_method": {"known_error": "None applies, since it gives no value."}}, "run_times": {"this_property": ["The learned potential PET-OMat, first guess at the structure, which DFT may not use (10 atoms): 9 s on 4 vCPUs (AMD EPYC).", "The learned potential PET-OMat, screening and relaxations of candidate slabs, 5 runs (at most 96 atoms): from 46 s (1 face) to 4.1 min (13 faces) on 16 vCPUs (AMD EPYC), summing to 9.6 min.", "r²SCAN+U single point, 16 runs (spin-polarised): from 26 s (20 atoms, 81 k-points) to 10 min (80 atoms, 9 k-points, cell with vacuum) on 16 vCPUs, summing to 61 min.", "r²SCAN+U single point, 5 runs (10 atoms, spin-polarised): from 49 s (108 k-points) to 61 s (96 k-points) on 4 vCPUs (Intel Xeon), summing to 4.8 min.", "r²SCAN+U single point, 2 runs (spin-polarised, cell with vacuum): 20 min (50 atoms, 100 k-points) and 51 min (60 atoms, 70 k-points) on 32 vCPUs (AMD EPYC).", "r²SCAN+U relaxation in a fixed cell, 5 runs (spin-polarised, cell with vacuum): from 5.7 min (30 atoms, 9 k-points, 10 steps) to 43 min (80 atoms, 4 k-points, 20 steps) on 16 vCPUs, summing to 97 min.", "r²SCAN+U single point with band energies, 2 runs (spin-polarised, cell with vacuum): 6.5 min (50 atoms, 16 k-points, bands at 38 k-points) and 10 min (60 atoms, 12 k-points, bands at 29 k-points) on 16 vCPUs (AMD EPYC).", "r²SCAN+U single point with band energies (10 atoms, 4×4×4 k-mesh, bands at 1 k-point, spin-polarised): 18 s on 4 vCPUs (Intel Xeon).", "HSE06 single point with band energies (10 atoms, 4×4×4 k-mesh, bands at 4 k-points, spin-polarised): 47 s on 16 vCPUs (AMD EPYC 9R45).", "HSE06 single point, 2 runs (spin-polarised, cell with vacuum): 22 min (30 atoms, 9 k-points) and 28 min (40 atoms, 6 k-points) on 16 vCPUs (Intel Xeon).", "Together these used 101 vCPU-hours.", "These runs were for 6 cuts of its faces together."]}}